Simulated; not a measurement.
{"material": "amorphous Hf₆₀Al₂₀Zr₂₀ oxide", "family": "amorphous high-κ oxides", "design": {"base": "Hf", "second": "Zr", "second_percent": 20, "third": "Al", "third_percent": 20, "fourth": null, "fourth_percent": 0, "nitrogen": 0}, "nominal_atomic_percent": {"Al": 6.9, "Hf": 20.69, "O": 65.52, "Zr": 6.9}, "method": "One cell of this glass, which learned potentials quenched from the melt and DFT then relaxed. One cell's values scatter about the glass's. Springs kept the hot anions from pairing. So fast a quench leaves more disorder than a real glass has, and the composition may really crystallise or unmix. VASP then calculated the cells in r²SCAN+rVV10 at one k-point, without spin. A cell counts as relaxed if no force is over 0.15 eV/Å. A learned potential proposes how the ions follow a strain or a field, and directions in which it slides are pinned. That can leave one cell's modulus a fifth too high. The moduli are Voigt's averages, an upper bound. Neighbours are counted within 1.32 times the cation's usual distance to its three nearest anions, and their means are over the cations. The mean bond length averages each kind of bond's median. The formation energy is from the elements' crystals and molecules, whose runs had their own cutoff and k-meshes, with no correction. The electrons' responses are plain r²SCAN's. The spectrum is of independent electrons on a finer mesh, with the empty bands raised by HSE06's shift. Tauc's line is fitted where α is 30,000 to 200,000 per cm, and no gap is given where it ends well below the cells' lowest transitions. The index is at 633 nm, from ε∞ in a finite field, with that spectrum's dispersion.", "check_against_measurements": {"summary": "Against measurements on dense films and bulk glasses of oxides and oxynitrides, this method's mean error, and its root-mean-square error in a change, were: density 1% low and 5% (45 cases); Young's modulus 18% low and 21% (29 cases); index 1% high and 3% (34 cases); dielectric constant κ 3% low and 37% (76 cases); Tauc gap 13% low and 23% (31 cases, and 1 with no value). Over amorphous materials of all sorts, they were 1% high and 2% for 50 bond lengths, and 1% high and 13% for 53 coordination numbers. No formation energy or thermal conductivity was compared.", "properties": {"density": {"bar": "met", "least_change_taken_as_resolved": "12%"}, "Young's modulus": {"bar": "missed, with an error in a change of 21% (23% among films), against a bar of 11% and 64% for predicting no change", "least_change_taken_as_resolved": "26%"}, "refractive index": {"bar": "missed, with an error in a change of 4.1% among films, against a bar of 3.5% and 19% for predicting no change", "least_change_taken_as_resolved": "7%"}, "dielectric constant κ": {"bar": "missed, with an error in a change of 37% (45% among films), against a bar of 15% and 90% for predicting no change", "least_change_taken_as_resolved": "57%"}, "Tauc gap": {"bar": "missed, with an error in a change of 23%, against a bar of 9% and 39% for predicting no change", "least_change_taken_as_resolved": "26%"}, "mean bond length": {"bar": "missed, with an error in a change of 2.7% among films, against a bar of 2% and 22% for predicting no change", "least_change_taken_as_resolved": "4%"}, "mean coordination number": {"bar": "missed, with an error in a change of 13% (15% among films), against a bar of 10% and 69% for predicting no change", "least_change_taken_as_resolved": "17%"}}}, "atoms_in_the_cell": {"Al": 6, "Hf": 21, "O": 65, "Zr": 7}, "density_g_per_cm3": 7.852, "youngs_modulus_gpa": 153.144, "mean_coordination": 6.118, "mean_bond_length_angstrom": 2.074, "formation_energy_ev_per_atom": -3.637, "bulk_modulus_gpa": 133.804, "shear_modulus_gpa": 58.486, "failures": [], "structure_from_the_learned_potential": {"cubic_cell_side_angstrom": 10.592, "positions_angstrom": {"Al": [[10.202, 7.091, 4.158], [7.732, 8.799, 9.661], [6.242, 4.828, 6.554], [7.779, 2.948, 0.693], [7.3, 5.957, 0.9], [9.889, 7.236, 9.538]], "Hf": [[9.966, 1.19, 2.577], [6.033, 3.803, 3.276], [2.899, 1.08, 7.799], [8.162, 7.114, 6.467], [5.769, 1.754, 5.925], [2.033, 3.412, 2.733], [2.595, 0.686, 0.703], [2.413, 8.482, 9.523], [9.08, 4.06, 8.439], [4.966, 9.145, 6.798], [8.168, 9.84, 4.564], [5.354, 3.756, 9.168], [0.879, 6.114, 6.866], [3.059, 3.98, 6.08], [6.111, 0.496, 2.407], [0.35, 8.833, 1.456], [5.78, 0.264, 9.514], [10.283, 5.069, 1.284], [5.845, 7.413, 3.933], [5.27, 6.993, 9.319], [2.585, 7.588, 4.32]], "O": [[8.652, 7.837, 4.495], [9.592, 3.525, 6.526], [2.208, 9.253, 0.922], [9.668, 9.953, 6.039], [8.676, 7.937, 8.352], [1.729, 1.396, 3.029], [0.741, 7.76, 5.459], [4.027, 0.396, 2.218], [9.533, 1.954, 8.465], [5.4, 1.954, 3.909], [4.397, 7.916, 5.256], [6.92, 8.743, 6.043], [7.764, 5.356, 7.451], [6.304, 3.146, 7.348], [1.286, 7.719, 7.92], [2.948, 9.827, 6.979], [2.233, 9.56, 4.514], [1.75, 1.624, 9.388], [3.621, 3.029, 8.037], [9.344, 9.004, 0.031], [5.133, 2.01, 10.065], [7.66, 3.811, 4.424], [8.954, 1.654, 0.78], [2.476, 2.688, 0.872], [3.574, 10.387, 9.623], [6.54, 9.183, 3.326], [10.554, 3.983, 10.112], [3.794, 7.315, 0.04], [1.597, 3.805, 4.684], [5.092, 0.59, 7.553], [10.526, 3.325, 2.441], [8.192, 4.436, 1.504], [9.048, 6.336, 0.29], [9.935, 1.943, 4.505], [0.482, 0.37, 0.938], [7.842, 10.589, 9.237], [7.987, 0.762, 3.157], [0.912, 7.551, 2.943], [6.25, 10.187, 0.697], [6.255, 5.933, 2.508], [3.882, 7.878, 8.154], [5.224, 5.485, 7.92], [6.601, 6.227, 5.43], [6.082, 8.835, 8.659], [3.95, 7.084, 2.909], [9.84, 5.648, 3.196], [9.935, 9.789, 3.05], [3.556, 4.685, 10.052], [9.798, 5.919, 5.653], [6.428, 2.517, 1.734], [4.981, 10.476, 5.166], [0.703, 9.885, 8.836], [7.499, 3.544, 9.65], [2.595, 5.981, 5.648], [7.616, 0.947, 5.848], [0.814, 7.405, 10.488], [6.871, 7.492, 10.581], [5.034, 4.08, 5.362], [10.136, 5.833, 8.404], [1.053, 0.981, 6.755], [5.769, 5.268, 0.087], [3.397, 1.913, 5.781], [1.794, 5.15, 1.562], [1.654, 4.397, 7.587], [4.015, 4.152, 2.721]], "Zr": [[0.954, 9.457, 6.713], [3.911, 5.677, 1.316], [3.295, 0.558, 4.166], [9.805, 0.45, 9.803], [9.631, 1.447, 6.461], [1.949, 3.618, 9.599], [9.621, 4.01, 4.489]]}}, "structure_relaxed_by_dft": {"cubic_cell_side_angstrom": 10.573, "positions_angstrom": {"Al": [[10.172, 7.078, 4.142], [7.708, 8.81, 9.662], [6.231, 4.813, 6.546], [7.767, 2.945, 0.695], [7.291, 5.959, 0.911], [9.86, 7.236, 9.519]], "Hf": [[9.956, 1.196, 2.568], [6.015, 3.806, 3.274], [2.886, 1.067, 7.79], [8.146, 7.096, 6.459], [5.766, 1.753, 5.902], [2.025, 3.409, 2.737], [2.612, 0.68, 0.701], [2.415, 8.475, 9.486], [9.062, 4.048, 8.429], [4.96, 9.124, 6.781], [8.163, 9.827, 4.531], [5.337, 3.749, 9.166], [0.864, 6.092, 6.852], [3.056, 3.972, 6.094], [6.1, 0.497, 2.384], [0.355, 8.815, 1.451], [5.786, 0.28, 9.475], [10.27, 5.077, 1.282], [5.86, 7.411, 3.939], [5.267, 6.979, 9.304], [2.595, 7.551, 4.311]], "O": [[8.611, 7.812, 4.46], [9.58, 3.519, 6.519], [2.216, 9.235, 0.914], [9.648, 9.917, 6.028], [8.646, 7.935, 8.343], [1.722, 1.397, 3.035], [0.733, 7.724, 5.432], [4.021, 0.393, 2.215], [9.516, 1.96, 8.451], [5.381, 1.942, 3.895], [4.39, 7.898, 5.243], [6.891, 8.708, 6.011], [7.743, 5.343, 7.452], [6.284, 3.132, 7.338], [1.302, 7.702, 7.884], [2.947, 9.8, 6.972], [2.23, 9.523, 4.511], [1.724, 1.607, 9.379], [3.6, 3.014, 8.036], [9.328, 9.01, 0.033], [5.088, 2.002, 10.063], [7.639, 3.778, 4.435], [8.952, 1.663, 0.773], [2.455, 2.679, 0.878], [3.573, 10.368, 9.595], [6.52, 9.194, 3.314], [10.526, 3.99, 10.088], [3.782, 7.304, 0.034], [1.58, 3.802, 4.689], [5.08, 0.59, 7.53], [10.507, 3.321, 2.437], [8.191, 4.433, 1.492], [9.035, 6.354, 0.309], [9.917, 1.924, 4.5], [0.495, 0.366, 0.949], [7.844, 0.022, 9.204], [7.98, 0.771, 3.136], [0.91, 7.519, 2.923], [6.253, 10.157, 0.672], [6.288, 5.924, 2.532], [3.886, 7.854, 8.13], [5.202, 5.461, 7.906], [6.584, 6.205, 5.432], [6.067, 8.833, 8.651], [3.966, 7.074, 2.901], [9.818, 5.634, 3.193], [9.921, 9.766, 3.051], [3.548, 4.673, 10.031], [9.76, 5.907, 5.64], [6.416, 2.518, 1.73], [4.964, 10.458, 5.154], [0.731, 9.86, 8.823], [7.471, 3.531, 9.634], [2.597, 5.96, 5.639], [7.603, 0.928, 5.828], [0.811, 7.396, 10.455], [6.858, 7.483, 10.563], [5.029, 4.064, 5.35], [10.107, 5.838, 8.386], [1.047, 0.971, 6.738], [5.755, 5.267, 0.099], [3.389, 1.918, 5.779], [1.796, 5.147, 1.559], [1.639, 4.384, 7.58], [4.002, 4.147, 2.722]], "Zr": [[0.958, 9.425, 6.673], [3.872, 5.676, 1.308], [3.284, 0.56, 4.172], [9.82, 0.464, 9.789], [9.605, 1.435, 6.45], [1.938, 3.601, 9.585], [9.609, 3.997, 4.484]]}}, "run_times": ["melt and quench on the learned potential PET-MAD-S 1.6 (with VASP's single points, to correct its pressure), 6 runs (99 to 104 atoms): 5,259 to 7,650 s each on 4 vCPUs (AMD EPYC).", "r²SCAN+rVV10 relaxation in VASP, 6 runs (99 to 104 atoms): 263 to 561 s each on 16 vCPUs (AMD EPYC, Intel Xeon).", "r²SCAN response to a field in VASP, 4 runs (99 to 104 atoms): 938 to 1,430 s each on 16 vCPUs (AMD EPYC, Intel Xeon).", "r²SCAN+rVV10 force constants in VASP, 4 runs (99 to 104 atoms): 441 to 1,292 s each on 16 vCPUs (AMD EPYC, Intel Xeon).", "r²SCAN+rVV10 elastic constants in VASP, 6 runs (99 to 104 atoms): 775 to 1,375 s each on 16 vCPUs (AMD EPYC, Intel Xeon).", "HSE06 levels in VASP, 4 runs (99 to 104 atoms): 188 to 296 s each on 16 vCPUs (AMD EPYC, Intel Xeon).", "r²SCAN optical spectrum in VASP, 4 runs (99 to 104 atoms): 513 to 1,183 s each on 16 vCPUs (AMD EPYC, Intel Xeon)."]}